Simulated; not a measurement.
{"formula": "Ba10As4O3", "space_group": "I4/mmm", "property": "optical response and colour of a metal", "method": {"name": "r²SCAN+rVV10", "program": "dft", "known_error": "In our tests on 21 metals, its reflectance near 633 nm missed the measured one by 4 percentage points in the median, but by 19 to 28 in copper, TiN and AuAl₂, and in an earlier test by 38 in VN."}, "notes": ["The spectrum is that of independent particles, without local fields or spin–orbit coupling. The free electrons' damping isn't calculated, but taken as 0.1 eV. The transitions between bands are smeared by 0.1 eV, and their lifetimes, which would smooth peaks and dips, are left out.", "A reflectance is a flat surface's at normal incidence, and the colour is that of its mirror reflection in daylight. They and ε are means over polarisations. The film is free-standing and has that mean ε, and the sunlight is AM1.5G. The sphere is far smaller than the wavelength, and a value for a range is a mean over photon energy.", "The lowest plasmon is taken as the first energy at which ε₁ rises through zero with an ε₂ under 2, or under 5 if that zero is sharp. The strongest peak of energy loss can lie far higher."], "structure": {"cell": {"a": 5.236, "c": 37.802}, "sites": [["Ba", "4c", 0, 0.5, 0], ["Ba", "4e", 0, 0, 0.0698], ["Ba", "4e", 0, 0, 0.217], ["Ba", "8g", 0, 0.5, 0.1401], ["As", "4e", 0, 0, 0.3032], ["As", "4e", 0, 0, 0.4322], ["O", "2a", 0, 0, 0], ["O", "4e", 0, 0, 0.1424]], "relaxed_in": "r²SCAN+rVV10", "starting_structure": "a calculated one from the Alexandria database"}, "values": {"unscreened_plasma_energy_of_free_electrons_eV": 2.19, "least_unscreened_plasma_energy_over_polarisations_eV": 1.16, "polarisation_of_plasmon_and_onset": "across c", "lowest_plasmon_eV": 1.25, "interband_onset_eV": null, "width_of_clear_window_above_plasmon_eV": 0.0, "reflectance_percent": {"450 nm": 32, "550 nm": 28, "633 nm": 22, "650 nm": 21}, "permittivity_at_633_nm": {"ε1": 7.4, "ε2": 1.4}, "interband_ε2": {"0.5 eV": 23, "0.75 eV": 8.9, "1 eV": 2.6, "1.25 eV": 0.91, "1.5 eV": 0.67, "2 eV": 1.6, "3 eV": 8.9, "5 eV": 4.6}, "colour_CIELAB": {"L*": 59, "a*": -3, "b*": -7, "C*": 8}, "sunlight_absorbed_by_an_opaque_piece_percent": 68, "daylight_through_a_10_nm_film_percent": 61, "width_of_hyperbolic_range_eV": 0.0, "absorption_of_a_small_sphere_in_water_um2_per_um3": {"400 to 700 nm": 8.3, "700 to 1350 nm": 13}, "mean_interband_ε2_from_800_to_2500_nm": 5.5}, "ground_state": {"method": "r²SCAN+rVV10", "program": "dft", "energy_above_hull_meV_per_atom": 61, "magnetic_order": "none"}, "notes_on_the_results": {"notes": ["The free electrons' plasma energy is 2.19 eV (2.6 across c and 1.2 along c). The plasmon is given for light polarised across c, where the crystal conducts best. With the transitions between bands, the lowest plasmon lies at 1.25 eV, where that polarisation's ε₁ rises through zero and ε₂, with the free electrons' part, is 1.4. By axis, the lowest plasmons are: 1.25 eV across c and 1.22 eV along c.", "Up to 8 eV, the mean ε₂ of the transitions between bands has local peaks of 9.2 at 3.3 eV and 4.8 at 5.9 eV. For light polarised across c, the ε₂ of the transitions between bands is already over 1 at 0.3 eV, the lowest energy that is looked at, so no onset is given. But it falls under 1 higher up. Counting only energies below 5 eV, it stays there longest from 1.27 eV, and that stretch ends at 1.98 eV. It is over 1 at the plasmon, so no clear window, in which it would stay under 1, opens there.", "At 633 nm, depending on the polarisation, it reflects 21% across c and 24% along c, a contrast of 2 points by the unrounded values.", "Between 0.5 and 5 eV, a small sphere of it in water absorbs with its most prominent peak at 1.09 eV, where its cross-section for each volume is 48 μm² per μm³ and ε is −3.3 + 1.7i for the polarisation that absorbs most. By 5 eV that cross-section has risen further, to 67. The sphere's plasmon needs ε₁ near −3.5 and a small ε₂.", "From 4.50 eV to 4.84 eV, ε₁ is negative for one polarisation and positive for another, and that is the widest of several such stretches. But to count as hyperbolic it has to be larger in size than ε₂ in both, and no such range is 0.05 eV wide. Within that stretch it comes nearest at 4.65 eV, where ε is −0.19 + 5.4i across c and 0.17 + 4.9i along c."]}, "run_times": {"this_property": ["r²SCAN+rVV10 single point with independent-particle optics (17 atoms, 144 k-points, 286 bands, k·p interpolation between the k-points): 54 s on 16 vCPUs (AMD EPYC)."]}}